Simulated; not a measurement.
{"material": "amorphous SiO₂/largely crystalline HfO₂ with an oxide layer of 50% Po and 50% Th", "family": "dipole layers between amorphous silica and largely crystalline hafnia", "design": {"dopant": "Th", "codopant": "Po", "share": 50}, "added_cations_1e14_per_cm2": {"Po": 3.63, "Th": 3.63}, "method": "Learned potentials made this structure. NEP89 quenched the two films, and PET-MAD relaxed them, and then, with every mass set to 25 u, melted the middle of the stack at 5000 K, held it at 3200 K for 4.5 ps, cooled it to 1400 K in 9 ps and then to 100 K, and relaxed it. r²SCAN at 500 eV (PAW, Γ point, dipole correction) then relaxed it for up to 12 steps, towards 0.12 eV/Å. Atoms tagged 0 stayed where the potentials put them, and those tagged 2 moved as one body. The undoped stacks' and crystalline oxides' values were calculated beforehand in the DFT code, with the same PAW files. A threshold shift is the vacuum step of a blank, which is the same stack with a layer of HfO₂, less this stack's.", "check_against_measurements": "This method missed its check: for six elements, differences between mean shifts were 0.32 V off, where 0.25 was allowed and predicting no change gives 0.44. That supports a large change's direction, and not its size. The other quantities are unchecked. No measured shift was compared for Po. No measured shift was compared for Th.", "limits": "There is no silicon channel, gate metal or fixed charge, and the layer was put at the interface by hand. The potentials have no explicit long-range electrostatics. PET-MAD's energies favour large dipoles more than r²SCAN's do, so it probably exaggerates differences between layers. The slab's free faces can set its gap. The melt's height is fixed by an assumed volume for each oxide, which the added thickness mostly repeats.", "note": "This is one small glass. Its step scatters from glass to glass by 0.6 to 1.2 V, depending on the layer, so only the mean of many is a prediction. A state's shares are as the DFT code divides it among the atoms, and another division would give other shares.", "zero_of_the_shifts": "The blank only adds HfO₂ to HfO₂, which should shift nothing, yet its vacuum step lies 0.26 ± 0.05 V from that of the stack with no layer, for an unknown cause. So the zero of these shifts is unsure by about that much, and those from the blank were mostly more negative than the measured ones.", "threshold_shift_of_all_cells_V": {"mean": -0.834, "standard_error": 0.07, "cells": 127, "mean_from_the_stack_with_no_layer": -0.569}, "r2SCAN": {"vacuum_step_hafnia_less_silica_eV": -1.669, "slab_gap_eV": 3.177, "highest_filled_state_shares": {"Si": 0.01, "O": 0.94, "Hf": 0.01, "Po": 0.01, "Th": 0.03}, "lowest_empty_state_shares": {"Si": 0.02, "O": 0.47, "Hf": 0.01, "Po": 0.48, "Th": 0.02}, "threshold_shift_V": 0.264, "largest_force_left_eV_per_angstrom": 0.12, "dopants": {"Po": {"effective_coordination_number": 3.47, "oxygen_bond_angstrom": 2.074, "share_of_its_oxygens_on_Si": 0.36, "share_of_its_oxygens_on_Hf": 0.29}, "Th": {"effective_coordination_number": 6.44, "oxygen_bond_angstrom": 2.382, "share_of_its_oxygens_on_Si": 0.24, "share_of_its_oxygens_on_Hf": 0.57}}, "Si_O_Si_bridges": 42, "oxygens_on_one_Si": 12, "O_O_bonds": 0}, "structure_from_the_learned_potentials": {"cell_angstrom": [10.5, 10.5, 29.0], "elements": "Si O Si O O Si Si O Si O O O O Si O Si O O O O Si O Si O O Si Si Si O O O O Si O O Si O O O Si O O O Si O Si O O O O O O O Si Si O O O O O O O Si Si Si O Si O O Si O O O Hf O O O Hf Hf O Hf O O O O O O O O O O Hf O O O Hf O O O Hf O O O O O Hf O O O Hf O Hf O Hf Hf O Hf O O O O O Hf Hf O Hf Hf O O O Hf O Hf Hf O O Hf O O O Hf O Hf Hf Po Th Th O O Po O O O Th O O O O O O O Po O O Th O O Po", "tags": "000011000110111111111010000111101010110101001101010011001110000000001100122111212212122122211111112122112221221221221211122211112212211221222111111111111111111111111111", "positions_angstrom": [[4.75, 7.036, 8.403], [2.42, 5.132, 5.657], [0.911, 1.338, 5.922], [9.968, 1.146, 5.153], [8.105, 0.841, 11.807], [7.451, 5.771, 9.084], [4.015, 5.354, 6.034], [6.361, 6.863, 8.613], [9.177, 10.267, 5.586], [9.243, 8.168, 12.104], [5.448, 0.645, 11.747], [8.077, 5.046, 7.755], [2.364, 3.959, 12.317], [4.185, 0.65, 10.745], [6.784, 4.652, 10.069], [0.052, 5.518, 14.149], [3.186, 4.437, 9.9], [9.169, 6.306, 14.344], [4.553, 0.756, 9.181], [2.171, 8.592, 9.307], [1.748, 4.68, 9.164], [4.184, 5.686, 7.643], [3.098, 8.278, 10.604], [8.884, 2.545, 7.868], [4.571, 6.675, 5.246], [6.017, 2.934, 6.01], [1.333, 4.062, 6.25], [5.474, 0.488, 13.364], [1.364, 6.457, 14.575], [7.914, 9.241, 10.149], [3.425, 9.786, 11.085], [9.097, 10.41, 7.226], [0.761, 3.932, 11.856], [2.568, 8.235, 5.266], [3.276, 1.961, 11.055], [8.727, 3.839, 6.894], [9.838, 7.824, 16.442], [7.07, 1.178, 9.443], [7.56, 3.459, 5.805], [8.965, 8.037, 10.521], [10.188, 4.301, 6.257], [8.45, 6.56, 10.069], [1.618, 2.688, 5.416], [0.97, 7.788, 8.618], [1.328, 6.201, 8.822], [8.147, 0.336, 10.304], [4.386, 8.223, 7.342], [0.036, 2.637, 12.458], [6.209, 0.022, 7.261], [9.608, 0.746, 9.656], [0.701, 8.116, 7.084], [10.209, 9.089, 5.065], [0.68, 4.044, 10.237], [3.518, 3.552, 11.215], [6.171, 10.5, 5.631], [0.667, 1.459, 7.521], [10.216, 8.228, 9.514], [4.974, 3.925, 11.748], [4.27, 7.375, 9.91], [5.818, 1.536, 5.17], [7.659, 10.104, 5.056], [1.819, 3.884, 7.772], [4.148, 8.184, 5.72], [5.887, 1.155, 8.371], [1.2, 8.951, 5.78], [4.926, 4.071, 5.617], [9.696, 1.158, 8.112], [5.078, 9.391, 5.13], [0.165, 5.251, 12.551], [6.494, 4.506, 11.647], [1.77, 10.483, 5.791], [5.759, 2.565, 7.58], [6.883, 7.412, 15.142], [4.343, 2.559, 23.52], [0.342, 9.563, 21.932], [9.663, 4.222, 20.116], [2.81, 1.972, 15.497], [5.705, 6.02, 19.662], [7.009, 7.809, 22.417], [9.287, 6.321, 18.642], [4.345, 6.058, 23.519], [3.2, 0.81, 23.942], [9.796, 0.352, 13.771], [5.642, 7.808, 23.89], [6.243, 8.784, 17.921], [0.345, 6.061, 21.932], [5.593, 9.562, 21.933], [4.568, 4.214, 19.677], [0.39, 4.309, 23.886], [8.119, 2.559, 22.128], [8.121, 6.06, 22.126], [2.847, 0.424, 18.517], [6.57, 7.746, 20.348], [0.234, 4.182, 15.022], [1.005, 9.19, 14.82], [2.995, 4.854, 18.58], [2.867, 4.259, 16.718], [3.911, 9.712, 19.634], [8.449, 4.31, 23.939], [0.342, 6.046, 19.83], [5.59, 2.56, 21.933], [3.201, 7.81, 23.941], [1.79, 2.39, 18.308], [1.034, 7.877, 20.296], [0.34, 2.558, 21.929], [9.594, 2.558, 23.516], [3.198, 4.31, 23.944], [1.107, 9.689, 18.178], [5.64, 4.308, 23.889], [9.597, 9.558, 23.52], [6.68, 0.785, 20.25], [9.594, 6.058, 23.517], [0.393, 0.81, 23.889], [8.736, 2.083, 13.148], [1.758, 4.31, 22.416], [2.871, 9.56, 22.13], [1.17, 3.141, 16.462], [5.593, 6.059, 21.932], [1.436, 6.124, 18.124], [4.077, 6.52, 18.681], [1.697, 4.429, 20.191], [8.451, 0.811, 23.944], [4.345, 9.56, 23.518], [7.008, 0.81, 22.418], [9.601, 1.059, 19.234], [0.018, 9.72, 19.826], [8.199, 7.87, 17.658], [8.212, 2.353, 15.073], [2.868, 2.56, 22.131], [2.872, 6.058, 22.13], [5.796, 2.571, 19.681], [5.641, 0.811, 23.891], [1.757, 0.809, 22.414], [5.811, 9.524, 19.748], [8.84, 8.948, 19.133], [8.12, 9.56, 22.136], [1.76, 7.809, 22.415], [6.991, 4.365, 20.25], [8.451, 7.807, 23.943], [0.392, 7.811, 23.888], [7.007, 4.309, 22.415], [3.622, 7.62, 15.175], [8.348, 4.477, 18.646], [0.327, 2.541, 19.703], [4.759, 2.611, 15.739], [8.417, 1.285, 16.912], [5.333, 9.238, 15.825], [4.432, 1.703, 18.588], [7.567, 3.629, 12.475], [1.341, 0.565, 14.221], [7.134, 2.846, 18.139], [4.934, 5.067, 14.752], [2.601, 7.498, 11.936], [1.627, 8.012, 16.692], [1.521, 0.785, 20.295], [3.317, 9.75, 16.909], [5.847, 0.941, 16.362], [6.491, 5.929, 12.533], [5.394, 2.08, 13.868], [6.955, 5.962, 18.049], [9.879, 3.316, 17.679], [3.278, 6.34, 13.671], [4.198, 10.252, 14.036], [0.419, 1.318, 15.916], [8.899, 8.732, 14.241], [8.078, 9.647, 16.316], [6.741, 10.113, 13.921], [6.948, 5.463, 14.507]]}, "structure_after_r2SCAN": {"cell_angstrom": [10.5, 10.5, 29.0], "elements": "Si O Si O O Si Si O Si O O O O Si O Si O O O O Si O Si O O Si Si Si O O O O Si O O Si O O O Si O O O Si O Si O O O O O O O Si Si O O O O O O O Si Si Si O Si O O Si O O O Hf O O O Hf Hf O Hf O O O O O O O O O O Hf O O O Hf O O O Hf O O O O O Hf O O O Hf O Hf O Hf Hf O Hf O O O O O Hf Hf O Hf Hf O O O Hf O Hf Hf O O Hf O O O Hf O Hf Hf Po Th Th O O Po O O O Th O O O O O O O Po O O Th O O Po", "tags": "000011000110111111111010000111101010110101001101010011001110000000001100122111212212122122211111112122112221221221221211122211112212211221222111111111111111111111111111", "positions_angstrom": [[4.75, 7.036, 8.403], [2.42, 5.132, 5.657], [0.911, 1.338, 5.922], [9.968, 1.146, 5.153], [8.058, 0.82, 11.795], [7.439, 5.765, 9.078], [4.015, 5.354, 6.034], [6.361, 6.863, 8.613], [9.177, 10.267, 5.586], [9.262, 8.205, 12.038], [5.362, 0.833, 11.716], [8.077, 5.046, 7.755], [2.277, 3.954, 12.302], [4.123, 0.704, 10.697], [6.731, 4.672, 10.061], [-0.095, 5.586, 14.017], [3.141, 4.496, 9.913], [9.013, 6.349, 14.203], [4.529, 0.777, 9.145], [2.155, 8.596, 9.326], [1.719, 4.69, 9.148], [4.184, 5.686, 7.643], [3.113, 8.294, 10.6], [8.884, 2.545, 7.868], [4.571, 6.675, 5.246], [6.017, 2.934, 6.01], [1.333, 4.062, 6.25], [5.322, 0.649, 13.327], [1.196, 6.502, 14.514], [7.885, 9.239, 10.109], [3.451, 9.801, 11.063], [9.097, 10.41, 7.226], [0.685, 3.954, 11.802], [2.568, 8.235, 5.266], [3.17, 1.993, 10.968], [8.727, 3.839, 6.894], [9.717, 7.917, 16.298], [7.06, 1.186, 9.445], [7.56, 3.459, 5.805], [8.95, 8.042, 10.468], [10.188, 4.301, 6.257], [8.445, 6.552, 10.058], [1.618, 2.688, 5.416], [0.97, 7.788, 8.618], [1.305, 6.206, 8.809], [8.134, 0.331, 10.288], [4.386, 8.223, 7.342], [-0.06, 2.674, 12.407], [6.209, 0.022, 7.261], [9.599, 0.744, 9.658], [0.701, 8.116, 7.084], [10.209, 9.089, 5.065], [0.634, 4.034, 10.184], [3.443, 3.57, 11.203], [6.171, 10.5, 5.631], [0.667, 1.459, 7.521], [10.195, 8.242, 9.467], [4.893, 3.956, 11.746], [4.266, 7.378, 9.904], [5.818, 1.536, 5.17], [7.659, 10.104, 5.056], [1.819, 3.884, 7.772], [4.148, 8.184, 5.72], [5.887, 1.155, 8.371], [1.2, 8.951, 5.78], [4.926, 4.071, 5.617], [9.696, 1.158, 8.112], [5.078, 9.391, 5.13], [0.1, 5.318, 12.425], [6.412, 4.542, 11.634], [1.77, 10.483, 5.791], [5.759, 2.565, 7.58], [6.806, 7.482, 15.103], [4.129, 2.734, 23.324], [0.129, 9.737, 21.735], [9.43, 4.394, 19.958], [2.71, 1.946, 15.668], [5.475, 6.188, 19.451], [6.795, 7.984, 22.221], [9.054, 6.486, 18.502], [4.132, 6.232, 23.323], [2.986, 0.984, 23.746], [9.734, 0.42, 13.73], [5.428, 7.982, 23.693], [6.072, 8.915, 17.766], [0.131, 6.236, 21.735], [5.38, 9.736, 21.737], [4.341, 4.389, 19.533], [0.176, 4.484, 23.69], [7.905, 2.734, 21.932], [7.908, 6.234, 21.93], [2.646, 0.646, 18.234], [6.354, 7.901, 20.151], [0.045, 4.206, 14.832], [0.945, 9.254, 14.69], [2.765, 4.94, 18.39], [2.649, 4.435, 16.486], [3.76, 10.083, 19.426], [8.236, 4.484, 23.743], [0.127, 6.205, 19.658], [5.377, 2.735, 21.737], [2.987, 7.985, 23.745], [1.639, 2.685, 18.206], [0.839, 8.045, 20.068], [0.126, 2.733, 21.732], [9.381, 2.733, 23.32], [2.985, 4.484, 23.748], [0.939, 9.893, 17.972], [5.427, 4.483, 23.693], [9.384, 9.733, 23.324], [6.466, 0.978, 20.018], [9.38, 6.233, 23.32], [0.179, 0.985, 23.692], [8.642, 2.127, 13.108], [1.544, 4.484, 22.219], [2.657, 9.735, 21.933], [0.988, 3.257, 16.326], [5.38, 6.233, 21.736], [1.2, 6.195, 17.956], [3.836, 6.647, 18.47], [1.476, 4.599, 20.041], [8.238, 0.986, 23.748], [4.131, 9.734, 23.322], [6.794, 0.984, 22.222], [9.412, 1.239, 19.084], [-0.142, 9.9, 19.628], [8.024, 8.008, 17.477], [8.083, 2.408, 15.013], [2.654, 2.735, 21.934], [2.658, 6.233, 21.933], [5.581, 2.768, 19.478], [5.427, 0.986, 23.694], [1.544, 0.983, 22.218], [5.63, 9.705, 19.568], [8.668, 9.167, 18.903], [7.906, 9.734, 21.939], [1.546, 7.984, 22.219], [6.768, 4.523, 20.046], [8.237, 7.981, 23.747], [0.178, 7.985, 23.691], [6.793, 4.484, 22.219], [3.484, 7.694, 15.049], [8.146, 4.632, 18.462], [0.12, 2.741, 19.553], [4.661, 2.623, 15.852], [8.242, 1.332, 16.855], [5.172, 9.298, 15.664], [4.224, 2.039, 18.212], [7.485, 3.658, 12.446], [1.235, 0.642, 14.205], [6.912, 3.021, 17.937], [4.813, 5.228, 14.727], [2.647, 7.51, 11.941], [1.495, 8.105, 16.587], [1.332, 0.968, 20.082], [3.183, 9.826, 16.773], [5.766, 0.969, 16.343], [6.397, 5.967, 12.512], [5.249, 2.192, 13.925], [6.73, 6.08, 17.84], [9.702, 3.475, 17.535], [3.132, 6.326, 13.662], [4.019, 10.406, 13.954], [0.292, 1.394, 15.873], [8.815, 8.793, 14.139], [7.947, 9.721, 16.145], [6.559, 10.212, 13.848], [6.808, 5.547, 14.484]]}, "run_times": ["melt and quench of 2 cells with the learned potential PET-MAD, 64 runs (168 atoms): 4,283 to 6,099 s each on 4 vCPUs (AMD EPYC).", "r²SCAN relaxation, 128 runs (168 atoms): 510 to 3,477 s each on 16 vCPUs (AMD EPYC, Intel Xeon).", "HSE06 single point, 4 runs (168 atoms): 760 to 1,526 s each on 16 vCPUs (AMD EPYC, Intel Xeon)."]}